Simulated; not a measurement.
{"material": "amorphous SiO₂/largely crystalline HfO₂ with an oxide layer of Tm, at 3.6×10¹⁴ cations/cm²", "family": "thinner and thicker dipole layers between amorphous silica and largely crystalline hafnia", "design": {"dopant": "Tm", "codopant": null, "share": 50, "cations": 4}, "added_cations_1e14_per_cm2": {"Tm": 3.63}, "method": "Learned potentials made this structure. NEP89 quenched the two films, and PET-MAD relaxed them, and then, with every mass set to 25 u, melted the middle of the stack at 5000 K, held it at 3200 K for 4.5 ps, cooled it to 1400 K in 9 ps and then to 100 K, and relaxed it. r²SCAN in our DFT code at 500 eV (PAW, Γ point, dipole correction) then relaxed it for up to 12 steps, towards 0.12 eV/Å. Atoms tagged 0 stayed where the potentials put them, and those tagged 2 moved as one body. The undoped stacks' and crystalline oxides' values were calculated beforehand in our DFT code, with the same PAW files. A threshold shift is the vacuum step of a blank, which is the same stack with a layer of HfO₂, less this stack's. The learned potential is poor for open 4f shells, so it melted Lu in place of Tm, and only the DFT relaxation tells the two apart. There Tm is trivalent, with its 4f electrons held in the core, so their levels are left out of the gap. The blank's layer has as many cations as this one. What HSE06 adds to the blank is taken from a blank with eight. No cell was tested for whether bonds still join the silica to the hafnia.", "check_against_measurements": "At this dose the method failed its check. With La, Al and Y, mean shifts from the blank were 0.165 V off, where predicting no shift gives 0.166, though the three came out in the measured order. From the stack with no layer, which wasn't the check's zero, they were 0.05 V off. The measured values were interpolated or scaled from other doses, and the other elements and quantities are unchecked at this one. No measured shift was compared for Tm.", "limits": "There is no silicon channel, gate metal or fixed charge, and the layer was put at the interface by hand. The potentials have no explicit long-range electrostatics. PET-MAD's energies favour large dipoles more than r²SCAN's do, so it probably exaggerates differences between layers. The slab's free faces can set its gap. The melt's height is fixed by an assumed volume for each oxide, which the added thickness mostly repeats.", "note": "This is one small glass. Its step scatters from glass to glass by 0.6 to 1.2 V, depending on the layer, so only the mean of many is a prediction. A state's shares are as our DFT code divides it among the atoms, and another division would give other shares.", "caution": "Some of these results are doubtful; see the notes after them.", "zero_of_the_shifts": "The blank only adds HfO₂ to HfO₂, which should shift nothing, yet its vacuum step lies 0.21 ± 0.05 V from that of the stack with no layer, for an unknown cause. So the zero of these shifts is unsure by about that much, and those from the blank were mostly more negative than the measured ones. This layer's mean shift is negative from the blank and positive from the stack with no layer, so the calculation doesn't show which way it moves a threshold.", "threshold_shift_of_all_cells_V": {"mean": -0.012, "standard_error": 0.068, "cells": 128, "mean_from_the_stack_with_no_layer": 0.201}, "r2SCAN": {"vacuum_step_hafnia_less_silica_eV": -1.998, "slab_gap_eV": 3.866, "highest_filled_state_shares": {"O": 0.95, "Si": 0.03, "Hf": 0.01, "Tm": 0.01}, "lowest_empty_state_shares": {"O": 0.4, "Si": 0.0, "Hf": 0.6, "Tm": 0.0}, "threshold_shift_V": 0.551, "largest_force_left_eV_per_angstrom": 0.058, "dopants": {"Tm": {"effective_coordination_number": 4.53, "oxygen_bond_angstrom": 2.203, "share_of_its_oxygens_on_Si": 0.41, "share_of_its_oxygens_on_Hf": 0.59}}, "Si_O_Si_bridges": 44, "oxygens_on_one_Si": 8, "O_O_bonds": 0}, "structure_from_the_learned_potentials": {"cell_angstrom": [10.5, 10.5, 28.0], "elements": "O Si O O O O Si O O O Si O O Si O O Si Si Si O O Si O O O Si Si O Si O O O Si O O Si Si O O Si O Si O Si O O O O Si Si O O Si O O Si O O Si O O O O O O O Si O O O Si O O O Hf O O O O O Hf O O Hf O O Hf O O O Hf O O O Hf O O O Hf O Hf O O O O O O O O O O O Hf O O Hf Hf Hf O O Hf O O Hf Hf Hf Hf Hf Hf Hf O O O Hf Hf Hf O O O O O O Hf O O O O O Tm O Tm Tm Tm O", "tags": "0100100010110011011101001011001101001001100010000001001000010111011011111122122211121122122121122121112221121222221121222221212221111111211112121111111111", "positions_angstrom": [[7.891, 5.193, 6.456], [9.324, 1.87, 10.66], [6.822, 0.282, 8.186], [1.609, 0.13, 8.136], [1.74, 1.814, 10.456], [0.536, 1.276, 6.015], [8.693, 3.921, 7.12], [8.406, 7.182, 8.157], [2.265, 9.836, 10.65], [0.491, 7.145, 8.05], [8.79, 4.646, 10.224], [7.837, 1.781, 9.999], [2.058, 3.404, 5.506], [9.74, 7.282, 9.096], [9.545, 6.051, 10.144], [7.115, 8.904, 10.046], [4.563, 2.6, 8.395], [1.986, 5.715, 11.589], [4.269, 5.616, 13.56], [7.293, 4.793, 10.798], [5.439, 8.671, 7.889], [10.296, 7.906, 11.761], [3.94, 5.146, 5.368], [1.858, 6.798, 5.777], [2.164, 4.09, 11.612], [4.308, 0.776, 6.066], [5.922, 5.545, 11.154], [0.623, 6.488, 11.993], [6.03, 9.64, 9.04], [7.02, 7.79, 5.983], [6.785, 9.377, 12.689], [9.63, 1.009, 11.998], [7.302, 1.797, 8.452], [10.192, 8.408, 10.162], [4.41, 7.724, 5.622], [0.564, 7.515, 6.453], [7.245, 8.305, 11.563], [9.622, 7.086, 5.826], [4.414, 2.258, 5.317], [2.93, 2.708, 11.196], [0.432, 9.022, 12.689], [1.221, 1.483, 8.939], [6.127, 2.892, 8.492], [3.434, 6.524, 6.103], [5.235, 4.83, 12.46], [3.928, 3.719, 7.44], [5.436, 10.142, 5.709], [4.317, 1.161, 7.658], [8.194, 6.815, 6.577], [3.628, 3.622, 5.851], [8.135, 2.38, 7.168], [3.839, 4.468, 14.644], [0.884, 2.815, 6.435], [3.536, 6.479, 7.713], [10.152, 1.376, 9.327], [1.424, 10.497, 6.515], [8.848, 4.271, 8.681], [2.868, 0.084, 5.778], [5.616, 8.594, 6.272], [9.559, 3.464, 11.019], [0.703, 9.109, 6.196], [4.943, 5.573, 9.853], [3.227, 1.866, 12.551], [4.892, 10.278, 10.005], [10.112, 3.799, 6.347], [3.976, 2.771, 9.925], [3.704, 6.516, 9.329], [1.507, 2.741, 7.952], [2.328, 6.051, 10.036], [8.686, 7.768, 12.081], [3.759, 9.341, 10.764], [4.004, 7.954, 9.96], [4.807, 1.124, 16.773], [4.978, 6.899, 14.263], [10.11, 0.666, 21.153], [8.363, 10.05, 20.866], [6.58, 3.614, 18.904], [6.611, 9.728, 22.678], [8.362, 7.326, 20.674], [8.358, 2.076, 20.667], [1.376, 7.22, 18.532], [10.388, 8.49, 18.044], [6.218, 7.055, 11.643], [4.86, 8.58, 22.255], [5.187, 9.176, 17.819], [9.598, 10.232, 15.167], [1.359, 8.582, 22.259], [1.359, 4.803, 20.869], [3.7, 9.708, 15.21], [4.86, 10.051, 20.864], [8.359, 3.327, 22.253], [2.845, 8.447, 17.998], [8.36, 4.801, 20.867], [1.398, 0.529, 17.063], [6.603, 10.395, 17.024], [3.111, 2.035, 22.622], [3.114, 7.286, 22.631], [6.685, 1.793, 14.185], [6.61, 5.915, 21.158], [10.056, 0.911, 18.941], [8.546, 7.444, 18.518], [1.271, 6.008, 16.959], [4.858, 4.803, 20.867], [6.607, 7.287, 22.626], [6.609, 2.035, 22.62], [3.134, 3.369, 18.421], [8.288, 1.099, 16.998], [4.856, 7.327, 20.671], [8.021, 9.141, 17.705], [4.858, 2.076, 20.667], [10.106, 2.034, 22.626], [1.359, 10.052, 20.866], [3.109, 0.666, 21.152], [1.356, 7.329, 20.676], [3.106, 6.134, 19.058], [8.344, 2.33, 18.583], [8.361, 8.579, 22.257], [6.666, 4.925, 17.393], [3.108, 9.728, 22.679], [1.356, 2.079, 20.669], [4.858, 3.327, 22.252], [10.112, 9.726, 22.682], [10.107, 7.284, 22.635], [4.691, 7.383, 18.538], [10.109, 5.917, 21.16], [1.381, 2.155, 18.438], [1.358, 3.33, 22.255], [6.612, 0.664, 21.151], [3.108, 5.918, 21.159], [10.138, 4.699, 17.38], [10.115, 6.083, 19.037], [3.205, 0.888, 18.948], [4.924, 6.1, 17.067], [5.077, 8.859, 13.997], [3.297, 10.18, 17.09], [4.883, 2.359, 18.494], [6.609, 4.476, 22.68], [5.272, 3.558, 16.687], [8.361, 3.721, 17.029], [10.158, 3.41, 18.884], [6.565, 1.008, 18.957], [10.109, 4.475, 22.683], [9.889, 10.258, 17.052], [3.108, 4.476, 22.682], [3.05, 6.244, 12.695], [6.545, 9.692, 15.195], [8.414, 6.166, 17.026], [1.115, 3.411, 16.803], [1.378, 0.272, 12.212], [6.639, 6.458, 18.957], [3.13, 4.763, 16.766], [8.095, 0.29, 13.763], [4.891, 2.417, 14.718], [4.067, 9.253, 12.357]]}, "structure_after_r2SCAN": {"cell_angstrom": [10.5, 10.5, 28.0], "elements": "O Si O O O O Si O O O Si O O Si O O Si Si Si O O Si O O O Si Si O Si O O O Si O O Si Si O O Si O Si O Si O O O O Si Si O O Si O O Si O O Si O O O O O O O Si O O O Si O O O Hf O O O O O Hf O O Hf O O Hf O O O Hf O O O Hf O O O Hf O Hf O O O O O O O O O O O Hf O O Hf Hf Hf O O Hf O O Hf Hf Hf Hf Hf Hf Hf O O O Hf Hf Hf O O O O O O Hf O O O O O Tm O Tm Tm Tm O", "tags": "0100100010110011011101001011001101001001100010000001001000010111011011111122122211121122122121122121112221121222221121222221212221111111211112121111111111", "positions_angstrom": [[7.891, 5.193, 6.456], [9.341, 1.899, 10.602], [6.822, 0.282, 8.186], [1.609, 0.13, 8.136], [1.718, 1.865, 10.473], [0.536, 1.276, 6.015], [8.693, 3.921, 7.12], [8.406, 7.182, 8.157], [2.19, 9.919, 10.59], [0.491, 7.145, 8.05], [8.772, 4.65, 10.214], [7.837, 1.795, 10.0], [2.058, 3.404, 5.506], [9.74, 7.282, 9.096], [9.496, 6.071, 10.162], [7.171, 8.92, 9.972], [4.563, 2.6, 8.395], [1.936, 5.741, 11.491], [4.226, 5.841, 13.372], [7.264, 4.753, 10.763], [5.439, 8.671, 7.889], [10.285, 7.899, 11.748], [3.94, 5.146, 5.368], [1.858, 6.798, 5.777], [2.146, 4.134, 11.627], [4.308, 0.776, 6.066], [5.923, 5.561, 11.088], [0.576, 6.459, 11.99], [6.03, 9.64, 9.04], [7.02, 7.79, 5.983], [6.725, 9.48, 12.496], [9.659, 1.009, 11.912], [7.302, 1.797, 8.452], [10.195, 8.408, 10.16], [4.41, 7.724, 5.622], [0.564, 7.515, 6.453], [7.257, 8.337, 11.486], [9.622, 7.086, 5.826], [4.414, 2.258, 5.317], [2.917, 2.773, 11.161], [0.495, 8.972, 12.668], [1.221, 1.483, 8.939], [6.127, 2.892, 8.492], [3.434, 6.524, 6.103], [5.246, 4.908, 12.443], [3.928, 3.719, 7.44], [5.436, 10.142, 5.709], [4.317, 1.161, 7.658], [8.194, 6.815, 6.577], [3.628, 3.622, 5.851], [8.135, 2.38, 7.168], [3.658, 4.75, 14.416], [0.884, 2.815, 6.435], [3.536, 6.479, 7.713], [10.146, 1.395, 9.278], [1.424, 10.497, 6.515], [8.848, 4.271, 8.681], [2.868, 0.084, 5.778], [5.616, 8.594, 6.272], [9.563, 3.479, 11.009], [0.703, 9.109, 6.196], [4.887, 5.58, 9.844], [3.355, 2.026, 12.534], [4.866, 10.261, 9.97], [10.112, 3.799, 6.347], [3.97, 2.797, 9.915], [3.638, 6.504, 9.308], [1.507, 2.741, 7.952], [2.23, 5.993, 9.922], [8.677, 7.846, 12.094], [3.669, 9.372, 10.669], [3.875, 7.955, 9.932], [4.82, 1.534, 16.372], [4.942, 7.121, 14.051], [10.144, 1.112, 20.708], [8.397, 10.495, 20.421], [6.634, 4.058, 18.495], [6.645, 10.173, 22.232], [8.395, 7.772, 20.229], [8.392, 2.522, 20.221], [1.389, 7.636, 18.086], [10.412, 8.897, 17.604], [6.258, 7.072, 11.528], [4.894, 9.026, 21.81], [5.2, 9.622, 17.482], [9.703, 10.567, 14.786], [1.393, 9.028, 21.813], [1.393, 5.249, 20.423], [3.691, 10.084, 14.89], [4.893, 10.496, 20.418], [8.393, 3.773, 21.807], [2.874, 8.842, 17.577], [8.394, 5.247, 20.421], [1.416, 0.955, 16.664], [6.615, 10.827, 16.668], [3.145, 2.48, 22.177], [3.148, 7.732, 22.186], [6.624, 2.002, 13.849], [6.644, 6.361, 20.712], [10.08, 1.353, 18.518], [8.569, 7.862, 18.074], [1.282, 6.436, 16.524], [4.891, 5.248, 20.422], [6.64, 7.733, 22.18], [6.643, 2.481, 22.175], [3.151, 3.768, 18.082], [8.312, 1.522, 16.55], [4.89, 7.773, 20.226], [8.054, 9.606, 17.376], [4.891, 2.522, 20.221], [10.14, 2.479, 22.18], [1.393, 10.497, 20.42], [3.143, 1.112, 20.706], [1.39, 7.775, 20.231], [3.127, 6.535, 18.603], [8.374, 2.772, 18.13], [8.395, 9.025, 21.812], [6.689, 5.351, 16.968], [3.142, 10.174, 22.233], [1.39, 2.524, 20.223], [4.892, 3.773, 21.807], [10.145, 10.172, 22.236], [10.141, 7.73, 22.189], [4.717, 7.806, 18.116], [10.143, 6.363, 20.715], [1.396, 2.586, 18.014], [1.392, 3.775, 21.809], [6.645, 1.11, 20.705], [3.142, 6.363, 20.714], [10.157, 5.129, 16.911], [10.135, 6.498, 18.591], [3.229, 1.3, 18.54], [4.964, 6.538, 16.659], [5.077, 9.08, 13.822], [3.308, 10.603, 16.752], [4.923, 2.806, 18.068], [6.643, 4.921, 22.235], [5.281, 3.982, 16.334], [8.378, 4.148, 16.575], [10.172, 3.852, 18.429], [6.596, 1.458, 18.533], [10.143, 4.92, 22.237], [9.912, 10.666, 16.672], [3.142, 4.921, 22.237], [3.09, 6.431, 12.397], [6.596, 9.92, 14.94], [8.43, 6.609, 16.574], [1.166, 3.836, 16.402], [1.364, 0.255, 12.265], [6.676, 6.877, 18.53], [3.126, 5.184, 16.478], [8.036, 0.494, 13.507], [4.806, 2.702, 14.268], [3.962, 9.342, 12.258]]}, "notes_on_the_results": {"known_limit": "Where our DFT code holds a lanthanide's 4f shell in the core, it uses pslibrary's PAW files with an added f projector. That projector was set by agreement with VASP, so a repeat in VASP isn't wholly independent. "}, "run_times": ["melt and quench of 2 cells with the learned potential PET-MAD, 64 runs (154 atoms): 1,906 to 5,126 s each on 4 vCPUs (AMD EPYC, Intel Xeon).", "r²SCAN relaxation in our DFT code, 128 runs (154 atoms): 114 to 823 s each on 16 vCPUs (AMD EPYC, Intel Xeon).", "HSE06 single point in our DFT code, 4 runs (154 atoms): 477 to 564 s each on 16 vCPUs (AMD EPYC)."]}